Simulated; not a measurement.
{"formula": "Ba4Hf3O10", "space_group": "I4/mmm", "property": "orbital make-up of the electronic states", "method": {"name": "r²SCAN, with Löwdin's projections of the states", "program": "our DFT code", "known_error": "In our tests on 61 crystals, our DFT code and VASP agreed within 0.05 eV on a centre and 1 point on a share nine times in ten, but another choice of orbitals often changes a share by 10 to 60% of itself, and typically moves a centre by 0.1 eV, or by 0.3 for an early metal's d and 0.7 for a metal's p."}, "notes": ["Our DFT code projects the states on free atoms' orbitals, made orthogonal by Löwdin's method, and our own script averages over energy, so counts and shares are approximate.", "A shell's centre is the mean energy of the middle 80% of its filled states, over all its element's atoms, and its marks are the means around their 10% and 90% points. Its count includes its share of the bonds, so a formally empty shell has one too.", "What a shell has below the lowest energy that is counted, as in the 2s bands of N, O and F, is left out, so its count can be short.", "Energies are from the valence-band top, and states are counted down to −12 eV, or −17 for Ba 5p. A shell may have gaps between its marks, so its centre is a mean and needn't be a level. Weight in a distant band can pull a mark far out, and the centre too.", "The shares of the highest filled and the lowest empty state are means over any states that are degenerate with them. Those within 0.3 eV can differ, since a flatter band nearby can outweigh that state.", "The rest of the states lies in shells that aren't named, such as most elements' outer s, or in no orbital, as between the atoms. Most metals' empty p shells aren't projected on, so their neighbours' counts and shares take in part of that weight.", "The empty d shell of Ba is projected on for the shares, and not for the counts.", "The d shell of Ba is wide enough to take in part of the neighbours' states, so its weight in the filled states can be too high.", "These states are calculated without spin–orbit coupling, which would split Ba 5p and Hf 5d.", "The remaining notes are on the crystal's structure and ground state.", "The gap in r²SCAN is typically 20 to 30% too narrow, by our tests."], "structure": {"cell": {"a": 4.175, "c": 30.162}, "sites": [["Ba", "4e", 0, 0, 0.2963], ["Ba", "4e", 0, 0, 0.4313], ["Hf", "2a", 0, 0, 0], ["Hf", "4e", 0, 0, 0.1394], ["O", "4c", 0, 0.5, 0], ["O", "4e", 0, 0, 0.0693], ["O", "4e", 0, 0, 0.2082], ["O", "8g", 0, 0.5, 0.1386]], "relaxed_in": "r²SCAN", "starting_structure": "a calculated one from the Alexandria database"}, "values": {"filled_shells": {"Ba 5p": {"electrons_per_atom": 5.9, "centre_eV": -10.58, "lower_mark_eV": -10.9, "upper_mark_eV": -9.6}, "Hf 5d": {"electrons_per_atom": 1.8, "centre_eV": -2.65, "lower_mark_eV": -5.0, "upper_mark_eV": -1.5}, "O 2p": {"electrons_per_atom": 5.1, "centre_eV": -1.57, "lower_mark_eV": -3.4, "upper_mark_eV": -0.3}}, "shares_within_0.3_eV_of_the_valence_band_top_percent": {"O 2p": 95, "Ba 5d": 2, "the rest": 3}, "shares_within_0.3_eV_of_the_conduction_band_bottom_percent": {"Ba 5d": 53, "Hf 5d": 42, "O 2p": 2, "the rest": 3}, "shares_of_the_highest_filled_state_percent": {"O 2p": 98, "the rest": 2}, "shares_of_the_lowest_empty_state_percent": {"Hf 5d": 84, "Ba 5d": 16, "the rest": 1}}, "ground_state": {"method": "r²SCAN", "program": "our DFT code", "energy_above_hull_meV_per_atom": 0, "magnetic_order": "none"}, "notes_on_the_results": {"notes": ["The highest energy at which Ba 5p holds most of the states is −10.28 eV, and the next band begins 0.50 eV above that."]}, "run_times": {"this_property": ["Our DFT code, r²SCAN single point with density of states, 2 runs (17 atoms, 6×6×6 k-mesh, 14×14×14 k-mesh for the density of states): 31 to 34 s each on 16 vCPUs (AMD EPYC).", "Of these, the runs added for the analysis of the shells used 9.1 vCPU-minutes.", "Of these, the runs added for the analysis of the band edges used 8.3 vCPU-minutes."]}}